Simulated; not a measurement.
{"formula": "YMg2Zn", "space_group": "Cmcm", "property": "relaxed structure and formation energy", "method": {"name": "r²SCAN", "program": "dft", "known_error": "On alloys and other crystals with few anions or none in our tests, it missed measured formation enthalpies by 0.05 eV per atom and volumes by 1.5% on average. Its competing phases and elements may have used any of our builds. Put on one zero, their energies agreed within 0.13 meV per atom in nine of ten, but about one magnetic run in fifty ended in another state."}, "notes": ["A learned potential took the relaxation's first steps, and DFT finished it. No distortion of lower symmetry was looked for, except any that an order of spins or orbitals brings, so the crystal may be unstable against one.", "The hull is built from a list of measured and predicted phases of these elements, in the same method. Most of those were relaxed by a learned potential and then loosely by DFT, which in a few left the potential's cell as it was.", "In our tests the cohesive energies of 22 transition metals missed by 0.4 eV per atom on average, and a compound carries its elements' errors in proportion.", "The states at the Fermi level are averaged over about 0.1 eV.", "The formation energy is relative to hcp Y (ferromagnetic in r²SCAN, unlike the real metal; the moments lower that metal by about 40 meV per Y atom), hcp Mg and hcp Zn.", "Our list of phases has no other structure of this formula, so none was compared."], "values": {"formation_energy_eV_per_atom": -0.212, "energy_above_hull_meV_per_atom": 31, "cohesive_energy_eV_per_atom": 2.47, "band_gap_eV": 0.0, "states_at_fermi_level_per_eV_per_atom": 0.43, "unenhanced_sommerfeld_coefficient_mJ_per_K2_per_mol_of_atoms": 1.0, "density_g_per_cm3": 3.71, "volume_Å3_per_atom": 22.71, "magnetic_order": "none", "dimensions_of_bonding": 3, "is_polar": false, "nearest_neighbours_Å": {"Mg–Zn": 2.77, "Y–Zn": 3.07}, "neighbours": {"Y": "3 Zn (2 at 3.07 and 1 at 3.16 Å) and 10 Mg (4 at 3.35, 4 at 3.41 and 2 at 3.60 Å)", "Mg": "3 Zn (2 at 2.77 and 1 at 2.80 Å), 4 Mg (1 at 3.16, 2 at 3.20 and 1 at 3.27 Å) and 5 Y (2 at 3.35, 2 at 3.41 and 1 at 3.60 Å)", "Zn": "6 Mg (4 at 2.77 and 2 at 2.80 Å) and 3 Y (2 at 3.07 and 1 at 3.16 Å)"}, "lowest_mixture_of_other_formulas": [{"formula": "Y5Mg13Zn5", "space_group": "Cmcm", "share_of_atoms": 0.719, "formation_energy_eV_per_atom": -0.215, "structure_is_by_analogy": true}, {"formula": "YMgZn", "space_group": "P-62m", "share_of_atoms": 0.281, "formation_energy_eV_per_atom": -0.317, "structure_is_from": "the Materials Project"}], "energy_above_that_mixture_meV_per_atom": 31}, "structure": {"cell": {"a": 4.131, "b": 10.868, "c": 8.094}, "sites": [["Y", "4c", 0, 0.0576, 0.25], ["Mg", "8f", 0, 0.3551, 0.0545], ["Zn", "4c", 0, 0.7671, 0.25]], "relaxed_in": "r²SCAN", "before_relaxation": {"source": "a calculated one from the Alexandria database", "space_group": "Cmcm", "cell": {"a": 4.187, "b": 10.838, "c": 8.083}, "sites": [["Y", "4c", 0, 0.0586, 0.25], ["Mg", "8f", 0, 0.357, 0.0543], ["Zn", "4c", 0, 0.7676, 0.25]]}}, "notes_on_the_results": {"notes": ["No lower state came from starting with parallel or opposed spins."]}, "run_times": {"relaxation_and_ground_state": ["The learned potential PET-MAD, first guess at the structure, which DFT may not use (8 atoms): 11 s on 4 vCPUs (AMD EPYC).", "r²SCAN single point, 8 runs (8 atoms): from 8 s (240 k-points, light settings) to 25 s (240 k-points, spin-polarised, light settings) on 4 vCPUs (AMD EPYC), summing to 1.9 min.", "r²SCAN single point, 4 runs (16 atoms, spin-polarised, light settings): from 8 s (120 k-points) to 12 s (150 k-points) on 16 vCPUs (AMD EPYC), summing to 42 s.", "r²SCAN relaxation, 2 runs (8 atoms): 14 s (240 k-points, 10 steps) and 14 s (540 k-points, 6 steps) on 16 vCPUs (AMD EPYC).", "r²SCAN single point with band energies (8 atoms, 240 k-points, bands at 204 k-points): 9 s on 16 vCPUs (AMD EPYC).", "Together these used 30 vCPU-minutes."]}}